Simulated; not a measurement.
{"material": "Ru₂Si on diamond(111)", "family": "contacts to diamond", "design": {"semiconductor": "diamond", "face": "(111)", "contact": "Ru2Si", "termination": null}, "name": "Ru₂Si on diamond(111)", "semiconductor": "diamond", "semiconductor_face": "(111)", "contact": "Ru2Si", "contact_structure": "Co₂Si type", "contact_space_group": "Pnma", "spin": "none, so any magnetic order is left out", "terminating_element": null, "segregated_element": null, "method": "Periodic cells of alternating semiconductor and contact, each with two interfaces and its own orientation of the contact, which takes the strain. The learned potential PET-MAD chose each cell's endings and arrangement. Our DFT code then relaxed all but the semiconductor's middle in r²SCAN (PAW, 480 eV). A barrier joins r²SCAN's Fermi level to the bulk's HSE06 band edges through the electrostatic potential in that middle, with spin–orbit coupling in the valence edge. It and the interface energy are means of the cell's two interfaces. The interface energy is against the bulk semiconductor and the strained contact, whose strain energy is the learned potential's, at the chemical potentials given, which are in the middle of any range that is left free, and against the pure element for any added atoms. That with no reservoir has each cell at the potentials that favour it least, of those that the two crystals allow. A relaxation has settled once its forces are under 0.12 eV/Å and the next step promises under 0.03 eV, or once they are under 0.35 eV/Å and two steps have gained under 0.03 eV.", "check_against_measurements": {"summary": "This method failed its comparison with measurements on such contacts. Against published hole barriers of 38 contacts on bare or terminated diamond, it was 0.62 eV off (root mean square), and 0.31 eV too high on average. The difference between two contacts or terminations was 0.66 eV off, which ties with the 0.67 eV of predicting none. Compounds and interface energies are unchecked. That comparison came before terminated faces were made to keep their order, and a rerun of most of those cases was no better. The calculated gap is 5.30 eV, against a measured 5.47 (as quoted by Baumann and Nemanich, Journal of Applied Physics 83, 2072, 1998). So these values are this method's, and aren't known to be a real contact's.", "properties": {}}, "notes": ["every interface is clean and at 0 K; the search lets the outer 3 to 4 Å of each crystal mix, which for a reactive metal can take up most or all of the contact, as that may be only 11 Å thick", "the search is short and can miss the lowest arrangement, and the barriers have no image lowering or band bending", "the k-mesh is shifted to leave out the zone's centre, so states at a band's very edge aren't sampled; a negative barrier means that the Fermi level lies in the band, and its size is rough", "VASP supplied the band edges' small steps from the k-mesh to the true extrema, and the spin–orbit shift"], "caution": "Some of these results are doubtful; see the notes after them.", "electron_barrier_eV": 4.27, "hole_barrier_eV": 1.02, "hse06_band_gap_eV": 5.3, "interface_energy_J_per_m2": 3.65, "interface_energy_with_no_reservoir_J_per_m2": 4.01, "values_are": "means over the cells", "cells_without_a_result": 0, "barrier_standard_error_eV": 0.28, "barrier_standard_error_is": "from these cells' scatter", "chemical_potentials_against_the_elements_eV": {"C": 0.0, "Ru": -0.3, "Si": -0.6}, "cells": [{"contact_face": "(011)", "contact_strains_percent": [3.7, -4.3], "area_angstrom2": 43.9, "formula": "C145Ru25Si17", "electron_barrier_eV": 4.55, "hole_barrier_eV": 0.75, "interface_energy_J_per_m2": 3.48, "rough_electron_barriers_at_the_semiconductors_upper_and_lower_faces_from_the_field_in_its_middle_eV": [4.72, 4.38], "k_mesh": [6, 4, 1], "largest_force_eV_per_angstrom": 0.165, "relaxation_settled": true, "thickest_mixed_layer_angstrom": 0.0, "contact_atoms": 42, "contact_atoms_over_3.6_angstrom_from_the_semiconductors": 25, "structure_from_the_learned_potential": {"lattice_angstrom": [[5.035, 0.0, 0.0], [0.0, 8.722, 0.0], [2.386, -1.734, 31.634]], "species": ["Ru", "Ru", "Ru", "Ru", "Si", "Ru", "Ru", "Si", "Si", "Si", "Si", "Ru", "C", "C", "C", "C", "C", "C", "C", "C", "C", "C", "C", "C", "C", "C", "C", "C", "C", "C", "C", "C", "C", "C", "C", "C", "C", "C", "C", "C", "C", "C", "C", "C", "C", "C", "C", "C", "C", "C", "C", "C", "C", "C", "C", "C", "C", "C", "C", "C", "C", "C", "C", "C", "C", "C", "C", "C", "C", "C", "C", "C", "C", "C", "C", "C", "C", "C", "C", "C", "C", "C", "C", "C", "C", "C", "C", "C", "C", "C", "C", "C", "C", "C", "C", "C", "C", "C", "C", "C", "C", "C", "C", "C", "C", "C", "C", "C", "C", "C", "C", "C", "C", "C", "C", "C", "C", "C", "C", "C", "C", "C", "C", "C", "C", "C", "C", "C", "C", "C", "C", "C", "C", "C", "C", "C", "C", "C", "C", "C", "C", "C", "C", "C", "C", "C", "C", "C", "C", "C", "C", "C", "C", "C", "C", "C", "C", "Si", "Si", "Si", "Si", "Ru", "Ru", "Ru", "Ru", "Ru", "Ru", "Ru", "Ru", "Si", "Si", "Si", "Si", "Ru", "Ru", "Ru", "Ru", "Ru", "Ru", "Ru", "Ru", "Si", "Si", "Si", "Si", "Ru", "Ru"], "cartesian_positions_angstrom": [[1.547, 2.694, -12.72], [4.549, 6.898, -12.548], [2.104, 7.511, -12.511], [4.007, 3.361, -12.163], [3.522, 0.987, -11.555], [1.211, 4.923, -10.932], [1.257, 0.774, -10.693], [3.674, 5.395, -10.541], [0.897, 7.177, -10.506], [2.488, 2.933, -10.375], [0.154, 2.809, -10.33], [3.683, 7.958, -10.074], [1.252, 5.084, -8.565], [3.772, 5.106, -8.539], [1.253, 0.738, -8.516], [2.543, 2.901, -8.482], [5.026, 2.899, -8.466], [5.023, 7.274, -8.432], [3.767, 0.679, -8.412], [2.528, 7.282, -8.404], [2.511, 5.811, -8.03], [5.031, 5.808, -8.028], [2.516, 1.438, -7.996], [1.265, 3.635, -7.995], [-0.01, 1.436, -7.991], [3.78, 3.648, -7.993], [1.26, 8.014, -7.989], [3.772, 7.993, -7.888], [2.514, 1.443, -6.426], [3.776, 3.639, -6.432], [1.266, 3.633, -6.431], [2.509, 5.818, -6.437], [5.034, 5.815, -6.433], [-0.004, 1.437, -6.424], [1.258, 7.997, -6.416], [3.775, 7.987, -6.358], [5.04, 4.362, -5.926], [1.255, 6.544, -5.91], [3.774, 2.173, -5.924], [2.518, 4.371, -5.924], [1.255, 2.172, -5.926], [3.773, 6.532, -5.897], [5.039, -0.007, -5.886], [2.511, 0.0, -5.889], [0.005, 4.355, -4.377], [1.26, 6.535, -4.363], [2.52, 4.357, -4.377], [3.776, 2.187, -4.378], [1.258, 2.185, -4.375], [3.771, 6.532, -4.358], [0.004, 0.008, -4.35], [2.516, 0.004, -4.354], [3.779, 5.082, -3.855], [1.262, 5.081, -3.858], [-0.002, 7.266, -3.857], [3.775, 0.736, -3.855], [2.516, 7.269, -3.854], [1.262, 0.733, -3.848], [-0.002, 2.903, -3.857], [2.517, 2.905, -3.858], [3.777, 5.088, -2.313], [1.259, 5.088, -2.313], [0.0, 7.268, -2.313], [3.777, 0.727, -2.313], [2.518, 7.268, -2.313], [1.259, 0.727, -2.313], [0.0, 2.907, -2.313], [2.518, 2.907, -2.313], [0.0, 5.814, -1.799], [2.518, 5.814, -1.799], [1.259, 7.995, -1.799], [0.0, 1.454, -1.799], [3.777, 7.995, -1.799], [2.518, 1.454, -1.799], [1.259, 3.634, -1.799], [3.777, 3.634, -1.799], [0.0, 5.814, -0.257], [2.518, 5.814, -0.257], [1.259, 7.995, -0.257], [0.0, 1.454, -0.257], [3.777, 7.995, -0.257], [2.518, 1.454, -0.257], [1.259, 3.634, -0.257], [3.777, 3.634, -0.257], [1.259, 6.541, 0.257], [3.777, 6.541, 0.257], [2.518, 8.722, 0.257], [1.259, 2.18, 0.257], [0.0, 0.0, 0.257], [3.777, 2.18, 0.257], [2.518, 4.361, 0.257], [0.0, 4.361, 0.257], [1.259, 6.541, 1.799], [3.777, 6.541, 1.799], [2.518, 8.722, 1.799], [1.259, 2.18, 1.799], [0.0, 0.0, 1.799], [3.777, 2.18, 1.799], [2.518, 4.361, 1.799], [0.0, 4.361, 1.799], [2.518, 7.268, 2.313], [0.0, 7.268, 2.313], [3.777, 0.727, 2.313], [2.518, 2.907, 2.313], [1.259, 0.727, 2.313], [0.0, 2.907, 2.313], [3.777, 5.088, 2.313], [1.259, 5.088, 2.313], [2.511, 7.26, 3.854], [-0.006, 7.264, 3.851], [3.775, 0.728, 3.859], [2.516, 2.903, 3.848], [1.254, 0.723, 3.857], [-0.003, 2.906, 3.856], [3.775, 5.085, 3.852], [1.257, 5.083, 3.859], [3.768, 3.632, 4.361], [3.766, 7.99, 4.362], [1.254, 7.988, 4.36], [5.031, 5.815, 4.367], [2.52, 5.808, 4.373], [2.512, 1.452, 4.372], [0.001, 1.458, 4.372], [1.265, 3.624, 4.37], [3.774, 3.626, 5.902], [1.246, 7.988, 5.901], [3.766, 7.987, 5.906], [5.036, 5.811, 5.905], [1.264, 3.63, 5.912], [0.001, 1.454, 5.912], [2.511, 1.45, 5.921], [2.518, 5.812, 5.923], [0.001, 4.349, 6.382], [5.023, 8.718, 6.406], [3.777, 2.181, 6.416], [1.256, 6.54, 6.419], [3.78, 6.54, 6.424], [2.498, 8.709, 6.428], [1.262, 2.18, 6.428], [2.523, 4.359, 6.433], [0.004, 4.337, 7.897], [5.003, 8.714, 7.935], [3.781, 2.188, 7.971], [1.251, 6.538, 7.983], [3.786, 6.534, 7.992], [2.482, 8.702, 8.006], [1.263, 2.19, 8.002], [2.526, 4.371, 8.053], [3.743, 0.729, 8.427], [1.22, 5.087, 8.449], [3.833, 5.086, 8.463], [0.012, 2.904, 8.488], [5.034, 7.278, 8.485], [1.197, 0.725, 8.501], [2.516, 7.231, 8.52], [2.543, 2.909, 8.521], [0.904, 0.703, 9.996], [0.077, 5.094, 10.006], [3.892, 0.756, 10.271], [2.673, 3.027, 10.54], [2.558, 7.125, 10.543], [0.222, 2.698, 10.75], [0.062, 7.52, 10.745], [1.92, 0.674, 11.648], [3.861, 4.875, 11.964], [1.412, 5.301, 12.073], [4.378, 0.84, 12.572], [2.476, 2.872, 13.07], [3.163, 7.246, 13.007], [0.625, 7.47, 13.148], [0.093, 3.244, 13.245], [3.078, 0.875, 14.515], [2.559, 5.256, 14.323], [0.783, 1.108, 14.53], [4.948, 5.488, 14.411], [1.674, 7.354, 15.323], [4.028, 2.999, 15.411], [4.176, 7.817, 15.662], [1.527, 3.518, 15.622], [2.394, 1.089, 16.801], [3.266, 5.35, 16.711], [0.666, 5.545, 16.782], [-0.01, 1.171, 16.78], [3.219, 7.537, 17.977], [2.763, 3.211, 17.968], [0.814, 7.788, 17.824], [5.125, 3.425, 17.956]]}, "structure_relaxed_in_r2scan": {"lattice_angstrom": [[5.035, 0.0, 0.0], [0.0, 8.722, 0.0], [2.148, -1.626, 31.615]], "species": ["Ru", "Ru", "Ru", "Ru", "Si", "Ru", "Ru", "Si", "Si", "Si", "Si", "Ru", "C", "C", "C", "C", "C", "C", "C", "C", "C", "C", "C", "C", "C", "C", "C", "C", "C", "C", "C", "C", "C", "C", "C", "C", "C", "C", "C", "C", "C", "C", "C", "C", "C", "C", "C", "C", "C", "C", "C", "C", "C", "C", "C", "C", "C", "C", "C", "C", "C", "C", "C", "C", "C", "C", "C", "C", "C", "C", "C", "C", "C", "C", "C", "C", "C", "C", "C", "C", "C", "C", "C", "C", "C", "C", "C", "C", "C", "C", "C", "C", "C", "C", "C", "C", "C", "C", "C", "C", "C", "C", "C", "C", "C", "C", "C", "C", "C", "C", "C", "C", "C", "C", "C", "C", "C", "C", "C", "C", "C", "C", "C", "C", "C", "C", "C", "C", "C", "C", "C", "C", "C", "C", "C", "C", "C", "C", "C", "C", "C", "C", "C", "C", "C", "C", "C", "C", "C", "C", "C", "C", "C", "C", "C", "C", "C", "Si", "Si", "Si", "Si", "Ru", "Ru", "Ru", "Ru", "Ru", "Ru", "Ru", "Ru", "Si", "Si", "Si", "Si", "Ru", "Ru", "Ru", "Ru", "Ru", "Ru", "Ru", "Ru", "Si", "Si", "Si", "Si", "Ru", "Ru"], "cartesian_positions_angstrom": [[1.805, 2.667, -12.78], [4.651, 6.917, -12.498], [2.186, 7.485, -12.485], [4.267, 3.178, -12.225], [3.426, 0.94, -11.622], [1.237, 4.95, -11.053], [1.142, 0.814, -10.816], [3.719, 5.359, -10.613], [0.955, 7.214, -10.386], [2.549, 3.001, -10.423], [0.222, 2.92, -10.264], [3.631, 7.99, -10.117], [1.261, 5.085, -8.521], [3.782, 5.111, -8.531], [1.246, 0.741, -8.528], [2.555, 2.905, -8.485], [5.031, 2.91, -8.439], [5.044, 7.267, -8.456], [3.768, 0.677, -8.425], [2.524, 7.289, -8.414], [2.517, 5.816, -8.031], [5.042, 5.811, -8.027], [2.518, 1.44, -8.023], [1.28, 3.636, -7.992], [-0.006, 1.439, -7.999], [3.787, 3.654, -7.984], [1.26, 8.022, -7.984], [3.778, 7.996, -7.881], [2.521, 1.45, -6.432], [3.78, 3.646, -6.43], [1.27, 3.637, -6.433], [2.518, 5.814, -6.438], [5.039, 5.813, -6.44], [-0.001, 1.447, -6.424], [1.258, 8.007, -6.418], [3.784, 7.989, -6.365], [5.044, 4.364, -5.923], [1.26, 6.543, -5.928], [3.778, 2.184, -5.924], [2.522, 4.365, -5.919], [1.264, 2.176, -5.928], [3.78, 6.535, -5.908], [5.04, 0.003, -5.89], [2.517, 0.003, -5.898], [0.004, 4.361, -4.373], [1.259, 6.545, -4.374], [2.52, 4.36, -4.371], [3.776, 2.179, -4.374], [1.258, 2.178, -4.375], [3.78, 6.534, -4.364], [0.002, 0.004, -4.355], [2.513, 0.003, -4.359], [3.778, 5.086, -3.854], [1.262, 5.091, -3.859], [0.001, 7.269, -3.853], [3.775, 0.727, -3.852], [2.52, 7.266, -3.856], [1.258, 0.729, -3.849], [0.0, 2.907, -3.86], [2.517, 2.905, -3.86], [3.777, 5.088, -2.313], [1.259, 5.088, -2.313], [0.0, 7.268, -2.313], [3.777, 0.727, -2.313], [2.518, 7.268, -2.313], [1.259, 0.727, -2.313], [0.0, 2.907, -2.313], [2.518, 2.907, -2.313], [0.0, 5.814, -1.799], [2.518, 5.814, -1.799], [1.259, 7.995, -1.799], [0.0, 1.454, -1.799], [3.777, 7.995, -1.799], [2.518, 1.454, -1.799], [1.259, 3.634, -1.799], [3.777, 3.634, -1.799], [0.0, 5.814, -0.257], [2.518, 5.814, -0.257], [1.259, 7.995, -0.257], [0.0, 1.454, -0.257], [3.777, 7.995, -0.257], [2.518, 1.454, -0.257], [1.259, 3.634, -0.257], [3.777, 3.634, -0.257], [1.259, 6.541, 0.257], [3.777, 6.541, 0.257], [2.518, 8.722, 0.257], [1.259, 2.18, 0.257], [0.0, 0.0, 0.257], [3.777, 2.18, 0.257], [2.518, 4.361, 0.257], [0.0, 4.361, 0.257], [1.259, 6.541, 1.799], [3.777, 6.541, 1.799], [2.518, 8.722, 1.799], [1.259, 2.18, 1.799], [0.0, 0.0, 1.799], [3.777, 2.18, 1.799], [2.518, 4.361, 1.799], [0.0, 4.361, 1.799], [2.518, 7.268, 2.313], [0.0, 7.268, 2.313], [3.777, 0.727, 2.313], [2.518, 2.907, 2.313], [1.259, 0.727, 2.313], [0.0, 2.907, 2.313], [3.777, 5.088, 2.313], [1.259, 5.088, 2.313], [2.513, 7.266, 3.855], [-0.005, 7.27, 3.855], [3.774, 0.726, 3.858], [2.516, 2.904, 3.852], [1.256, 0.729, 3.856], [0.001, 2.907, 3.856], [3.776, 5.088, 3.856], [1.258, 5.088, 3.855], [3.771, 3.631, 4.364], [3.768, 7.995, 4.371], [1.255, 7.996, 4.365], [5.036, 5.818, 4.366], [2.516, 5.813, 4.372], [2.517, 1.451, 4.371], [-0.002, 1.455, 4.37], [1.265, 3.633, 4.366], [3.773, 3.634, 5.904], [1.25, 7.995, 5.906], [3.769, 7.992, 5.916], [5.036, 5.816, 5.905], [1.267, 3.631, 5.909], [0.0, 1.457, 5.916], [2.515, 1.451, 5.924], [2.517, 5.816, 5.925], [0.003, 4.351, 6.381], [5.027, 8.72, 6.415], [3.777, 2.188, 6.423], [1.256, 6.548, 6.424], [3.779, 6.542, 6.425], [2.5, 8.713, 6.436], [1.265, 2.181, 6.435], [2.52, 4.363, 6.442], [0.011, 4.333, 7.891], [5.009, 8.716, 7.948], [3.781, 2.196, 7.983], [1.251, 6.542, 7.984], [3.792, 6.536, 7.992], [2.494, 8.705, 8.01], [1.267, 2.188, 8.014], [2.532, 4.37, 8.047], [3.749, 0.737, 8.426], [1.235, 5.093, 8.437], [3.831, 5.088, 8.442], [0.018, 2.913, 8.467], [5.037, 7.277, 8.49], [1.208, 0.722, 8.503], [2.519, 7.228, 8.51], [2.541, 2.912, 8.519], [0.907, 0.709, 10.002], [0.093, 5.067, 9.958], [3.9, 0.782, 10.27], [2.633, 3.048, 10.532], [2.57, 7.133, 10.514], [0.237, 2.702, 10.844], [0.057, 7.514, 10.801], [1.922, 0.628, 11.651], [3.83, 4.974, 11.857], [1.394, 5.287, 12.097], [4.375, 0.783, 12.597], [2.52, 2.881, 13.081], [3.146, 7.232, 12.994], [0.629, 7.414, 13.176], [0.075, 3.293, 13.238], [3.078, 0.934, 14.539], [2.509, 5.2, 14.307], [0.775, 1.129, 14.467], [4.909, 5.442, 14.426], [1.643, 7.302, 15.322], [4.06, 3.01, 15.462], [4.12, 7.83, 15.594], [1.555, 3.475, 15.688], [2.404, 1.053, 16.805], [3.244, 5.378, 16.702], [0.654, 5.505, 16.795], [0.018, 1.212, 16.726], [3.112, 7.581, 17.945], [2.657, 3.313, 18.003], [0.708, 7.796, 17.738], [5.054, 3.473, 18.052]]}}, {"contact_face": "(011)", "contact_strains_percent": [3.7, -4.3], "area_angstrom2": 43.9, "formula": "C160Ru28Si16", "electron_barrier_eV": 3.99, "hole_barrier_eV": 1.3, "interface_energy_J_per_m2": 3.83, "k_mesh": [6, 4, 1], "largest_force_eV_per_angstrom": 0.22, "relaxation_settled": true, "thickest_mixed_layer_angstrom": 0.0, "contact_atoms": 44, "contact_atoms_over_3.6_angstrom_from_the_semiconductors": 28, "structure_from_the_learned_potential": {"lattice_angstrom": [[5.035, 0.0, 0.0], [0.0, 8.722, 0.0], [-1.253, 1.224, 34.321]], "species": ["Ru", "Ru", "Ru", "Ru", "Ru", "Ru", "Si", "Si", "Si", "Si", "Ru", "Ru", "C", "C", "C", "C", "C", "C", "C", "C", "C", "C", "C", "C", "C", "C", "C", "C", "C", "C", "C", "C", "C", "C", "C", "C", "C", "C", "C", "C", "C", "C", "C", "C", "C", "C", "C", "C", "C", "C", "C", "C", "C", "C", "C", "C", "C", "C", "C", "C", "C", "C", "C", "C", "C", "C", "C", "C", "C", "C", "C", "C", "C", "C", "C", "C", "C", "C", "C", "C", "C", "C", "C", "C", "C", "C", "C", "C", "C", "C", "C", "C", "C", "C", "C", "C", "C", "C", "C", "C", "C", "C", "C", "C", "C", "C", "C", "C", "C", "C", "C", "C", "C", "C", "C", "C", "C", "C", "C", "C", "C", "C", "C", "C", "C", "C", "C", "C", "C", "C", "C", "C", "C", "C", "C", "C", "C", "C", "C", "C", "C", "C", "C", "C", "C", "C", "C", "C", "C", "C", "C", "C", "C", "C", "C", "C", "C", "C", "C", "C", "C", "C", "C", "C", "C", "C", "C", "C", "C", "C", "C", "C", "Ru", "Ru", "Si", "Si", "Si", "Si", "Ru", "Ru", "Ru", "Ru", "Ru", "Ru", "Ru", "Ru", "Si", "Si", "Si", "Si", "Ru", "Ru", "Ru", "Ru", "Ru", "Ru", "Ru", "Ru", "Si", "Si", "Si", "Si", "Ru", "Ru"], "cartesian_positions_angstrom": [[1.144, 8.407, -14.777], [3.873, 4.05, -14.775], [1.364, 3.617, -14.683], [3.654, 7.982, -14.686], [4.801, 1.763, -13.546], [0.212, 6.128, -13.54], [2.471, 0.898, -13.258], [2.544, 5.257, -13.254], [0.075, 3.963, -12.497], [4.944, 8.326, -12.494], [2.487, 2.98, -12.186], [2.547, 7.339, -12.186], [-0.002, 4.354, -10.583], [5.035, 8.714, -10.58], [1.295, 6.561, -10.496], [1.298, 2.204, -10.498], [3.739, 6.565, -10.496], [2.517, 8.688, -10.49], [3.739, 2.202, -10.498], [2.514, 4.326, -10.489], [1.266, 0.725, -10.097], [3.768, 5.085, -10.099], [3.769, 0.725, -10.095], [1.263, 5.083, -10.093], [0.001, 2.91, -10.062], [5.036, 7.271, -10.057], [2.519, 2.908, -9.946], [2.514, 7.27, -9.948], [1.254, 0.732, -8.482], [3.784, 0.719, -8.485], [3.781, 5.085, -8.482], [1.257, 5.096, -8.486], [0.005, 2.911, -8.478], [5.04, 7.27, -8.476], [2.516, 2.909, -8.413], [2.515, 7.266, -8.413], [5.032, 1.457, -7.976], [5.036, 5.818, -7.972], [2.52, 5.805, -7.96], [2.523, 1.445, -7.968], [1.254, 8.003, -7.957], [3.784, 7.992, -7.955], [3.782, 3.633, -7.959], [1.255, 3.646, -7.962], [0.006, 1.452, -6.423], [0.002, 5.812, -6.418], [1.258, 8.003, -6.413], [2.522, 5.806, -6.416], [2.518, 1.45, -6.422], [3.782, 3.637, -6.416], [3.782, 7.996, -6.412], [1.261, 3.637, -6.42], [3.78, 2.178, -5.914], [1.262, 6.542, -5.911], [1.262, 2.182, -5.906], [0.001, 0.002, -5.9], [2.522, 8.725, -5.902], [3.78, 6.539, -5.906], [5.04, 4.358, -5.906], [2.52, 4.359, -5.898], [3.777, 2.18, -4.372], [2.516, 0.0, -4.362], [-0.001, 0.0, -4.361], [2.517, 4.363, -4.358], [1.259, 6.539, -4.369], [1.258, 2.182, -4.363], [5.036, 4.36, -4.368], [3.775, 6.54, -4.364], [3.778, 5.085, -3.85], [1.257, 5.088, -3.85], [0.0, 7.267, -3.854], [3.777, 0.729, -3.852], [2.516, 7.268, -3.849], [1.256, 0.728, -3.85], [-0.002, 2.906, -3.85], [2.521, 2.908, -3.855], [3.777, 5.088, -2.313], [1.259, 5.088, -2.313], [0.0, 7.268, -2.313], [3.777, 0.727, -2.313], [2.518, 7.268, -2.313], [1.259, 0.727, -2.313], [0.0, 2.907, -2.313], [2.518, 2.907, -2.313], [0.0, 5.814, -1.799], [2.518, 5.814, -1.799], [1.259, 7.995, -1.799], [0.0, 1.454, -1.799], [3.777, 7.995, -1.799], [2.518, 1.454, -1.799], [1.259, 3.634, -1.799], [3.777, 3.634, -1.799], [0.0, 5.814, -0.257], [2.518, 5.814, -0.257], [1.259, 7.995, -0.257], [0.0, 1.454, -0.257], [3.777, 7.995, -0.257], [2.518, 1.454, -0.257], [1.259, 3.634, -0.257], [3.777, 3.634, -0.257], [1.259, 6.541, 0.257], [3.777, 6.541, 0.257], [2.518, 8.722, 0.257], [1.259, 2.18, 0.257], [0.0, 0.0, 0.257], [3.777, 2.18, 0.257], [2.518, 4.361, 0.257], [0.0, 4.361, 0.257], [1.259, 6.541, 1.799], [3.777, 6.541, 1.799], [2.518, 8.722, 1.799], [1.259, 2.18, 1.799], [0.0, 0.0, 1.799], [3.777, 2.18, 1.799], [2.518, 4.361, 1.799], [0.0, 4.361, 1.799], [2.518, 7.268, 2.313], [0.0, 7.268, 2.313], [3.777, 0.727, 2.313], [2.518, 2.907, 2.313], [1.259, 0.727, 2.313], [0.0, 2.907, 2.313], [3.777, 5.088, 2.313], [1.259, 5.088, 2.313], [2.517, 7.269, 3.855], [0.001, 7.269, 3.855], [3.776, 0.726, 3.848], [2.517, 2.906, 3.855], [1.259, 0.724, 3.849], [0.001, 2.906, 3.855], [3.776, 5.087, 3.849], [1.259, 5.084, 3.848], [0.004, 5.81, 4.36], [2.513, 5.811, 4.362], [3.777, 8.001, 4.368], [0.004, 1.448, 4.362], [2.514, 1.448, 4.362], [3.776, 3.639, 4.366], [1.258, 7.995, 4.37], [1.259, 3.633, 4.368], [0.003, 1.447, 5.907], [2.512, 5.81, 5.906], [0.002, 5.81, 5.905], [2.513, 1.449, 5.906], [3.776, 8.002, 5.915], [3.775, 3.639, 5.914], [1.259, 7.995, 5.925], [1.257, 3.63, 5.922], [3.775, 6.539, 6.361], [3.777, 2.177, 6.362], [1.257, 6.539, 6.425], [1.258, 2.176, 6.427], [0.003, 4.36, 6.43], [2.512, 4.359, 6.431], [0.003, -0.002, 6.436], [2.514, -0.0, 6.435], [3.78, 2.185, 7.891], [3.771, 6.544, 7.89], [1.257, 6.531, 8.009], [1.258, 2.175, 8.013], [5.027, 4.366, 8.038], [2.524, 0.001, 8.041], [2.526, 4.361, 8.044], [5.025, 0.005, 8.05], [5.0, 2.89, 8.445], [3.776, 5.128, 8.437], [3.771, 0.769, 8.437], [4.997, 7.244, 8.442], [2.556, 2.882, 8.447], [2.55, 7.245, 8.444], [1.26, 0.731, 8.535], [1.259, 5.089, 8.534], [3.745, 2.115, 10.134], [3.807, 6.475, 10.132], [1.349, 1.121, 10.444], [1.182, 5.481, 10.444], [3.746, 4.202, 11.199], [3.809, 8.561, 11.197], [1.034, 3.321, 11.482], [1.485, 7.685, 11.483], [4.922, 5.836, 12.635], [2.629, 1.472, 12.64], [0.103, 1.04, 12.725], [2.414, 5.402, 12.728], [3.36, 7.812, 13.655], [4.191, 3.452, 13.655], [1.558, 3.277, 13.823], [0.957, 7.634, 13.826], [4.031, 1.188, 14.876], [3.518, 5.548, 14.881], [1.618, 0.912, 15.059], [0.893, 5.275, 15.058], [2.654, 3.392, 16.001], [4.891, 7.753, 16.005], [0.137, 2.92, 16.266], [2.374, 7.283, 16.266], [3.411, 1.038, 17.21], [4.136, 5.4, 17.213], [1.516, 5.126, 17.389], [0.998, 0.764, 17.391], [4.073, 3.042, 18.437], [3.474, 7.404, 18.44], [1.671, 2.861, 18.612], [0.84, 7.22, 18.613]]}, "structure_relaxed_in_r2scan": {"lattice_angstrom": [[5.035, 0.0, 0.0], [0.0, 8.722, 0.0], [-1.258, 1.42, 34.274]], "species": ["Ru", "Ru", "Ru", "Ru", "Ru", "Ru", "Si", "Si", "Si", "Si", "Ru", "Ru", "C", "C", "C", "C", "C", "C", "C", "C", "C", "C", "C", "C", "C", "C", "C", "C", "C", "C", "C", "C", "C", "C", "C", "C", "C", "C", "C", "C", "C", "C", "C", "C", "C", "C", "C", "C", "C", "C", "C", "C", "C", "C", "C", "C", "C", "C", "C", "C", "C", "C", "C", "C", "C", "C", "C", "C", "C", "C", "C", "C", "C", "C", "C", "C", "C", "C", "C", "C", "C", "C", "C", "C", "C", "C", "C", "C", "C", "C", "C", "C", "C", "C", "C", "C", "C", "C", "C", "C", "C", "C", "C", "C", "C", "C", "C", "C", "C", "C", "C", "C", "C", "C", "C", "C", "C", "C", "C", "C", "C", "C", "C", "C", "C", "C", "C", "C", "C", "C", "C", "C", "C", "C", "C", "C", "C", "C", "C", "C", "C", "C", "C", "C", "C", "C", "C", "C", "C", "C", "C", "C", "C", "C", "C", "C", "C", "C", "C", "C", "C", "C", "C", "C", "C", "C", "C", "C", "C", "C", "C", "C", "Ru", "Ru", "Si", "Si", "Si", "Si", "Ru", "Ru", "Ru", "Ru", "Ru", "Ru", "Ru", "Ru", "Si", "Si", "Si", "Si", "Ru", "Ru", "Ru", "Ru", "Ru", "Ru", "Ru", "Ru", "Si", "Si", "Si", "Si", "Ru", "Ru"], "cartesian_positions_angstrom": [[1.126, 8.356, -14.758], [3.905, 3.996, -14.758], [1.393, 3.524, -14.682], [3.638, 7.885, -14.682], [4.783, 1.732, -13.527], [0.248, 6.093, -13.527], [2.416, 0.887, -13.254], [2.614, 5.248, -13.253], [0.075, 3.919, -12.472], [4.958, 8.28, -12.473], [2.468, 3.0, -12.252], [2.567, 7.361, -12.252], [-0.008, 4.352, -10.563], [5.042, 8.714, -10.564], [1.28, 6.555, -10.497], [1.292, 2.204, -10.5], [3.744, 6.566, -10.501], [2.523, 8.688, -10.506], [3.756, 2.194, -10.497], [2.511, 4.327, -10.506], [1.27, 0.727, -10.108], [3.764, 5.088, -10.11], [3.775, 0.723, -10.101], [1.26, 5.084, -10.101], [0.002, 2.905, -10.06], [5.034, 7.267, -10.062], [2.524, 2.908, -9.959], [2.512, 7.268, -9.959], [1.26, 0.726, -8.494], [3.778, 0.73, -8.489], [3.776, 5.094, -8.495], [1.258, 5.087, -8.49], [-0.006, 2.905, -8.479], [5.032, 7.268, -8.481], [2.522, 2.905, -8.424], [2.511, 7.268, -8.424], [5.039, 1.452, -7.982], [5.036, 5.814, -7.984], [2.516, 5.81, -7.971], [2.517, 1.448, -7.968], [1.252, 7.998, -7.963], [3.774, 7.997, -7.967], [3.777, 3.643, -7.964], [1.255, 3.632, -7.969], [-0.001, 1.453, -6.426], [-0.001, 5.813, -6.428], [1.254, 7.996, -6.417], [2.515, 5.808, -6.422], [2.52, 1.448, -6.42], [3.78, 3.638, -6.416], [3.78, 7.996, -6.42], [1.257, 3.638, -6.421], [3.777, 2.181, -5.911], [1.256, 6.538, -5.913], [1.26, 2.18, -5.917], [-0.001, 0.002, -5.909], [2.517, 8.72, -5.91], [3.775, 6.538, -5.915], [5.037, 4.362, -5.909], [2.518, 4.36, -5.906], [3.778, 2.18, -4.366], [2.52, -0.0, -4.368], [0.001, 0.0, -4.368], [2.521, 4.36, -4.364], [1.26, 6.541, -4.367], [1.26, 2.177, -4.371], [5.038, 4.36, -4.367], [3.776, 6.543, -4.37], [3.78, 5.089, -3.855], [1.26, 5.087, -3.855], [0.001, 7.268, -3.856], [3.778, 0.726, -3.854], [2.518, 7.269, -3.855], [1.26, 0.724, -3.854], [0.002, 2.906, -3.856], [2.517, 2.905, -3.856], [3.777, 5.088, -2.313], [1.259, 5.088, -2.313], [0.0, 7.268, -2.313], [3.777, 0.727, -2.313], [2.518, 7.268, -2.313], [1.259, 0.727, -2.313], [0.0, 2.907, -2.313], [2.518, 2.907, -2.313], [0.0, 5.814, -1.799], [2.518, 5.814, -1.799], [1.259, 7.995, -1.799], [0.0, 1.454, -1.799], [3.777, 7.995, -1.799], [2.518, 1.454, -1.799], [1.259, 3.634, -1.799], [3.777, 3.634, -1.799], [0.0, 5.814, -0.257], [2.518, 5.814, -0.257], [1.259, 7.995, -0.257], [0.0, 1.454, -0.257], [3.777, 7.995, -0.257], [2.518, 1.454, -0.257], [1.259, 3.634, -0.257], [3.777, 3.634, -0.257], [1.259, 6.541, 0.257], [3.777, 6.541, 0.257], [2.518, 8.722, 0.257], [1.259, 2.18, 0.257], [0.0, 0.0, 0.257], [3.777, 2.18, 0.257], [2.518, 4.361, 0.257], [0.0, 4.361, 0.257], [1.259, 6.541, 1.799], [3.777, 6.541, 1.799], [2.518, 8.722, 1.799], [1.259, 2.18, 1.799], [0.0, 0.0, 1.799], [3.777, 2.18, 1.799], [2.518, 4.361, 1.799], [0.0, 4.361, 1.799], [2.518, 7.268, 2.313], [0.0, 7.268, 2.313], [3.777, 0.727, 2.313], [2.518, 2.907, 2.313], [1.259, 0.727, 2.313], [0.0, 2.907, 2.313], [3.777, 5.088, 2.313], [1.259, 5.088, 2.313], [2.516, 7.266, 3.859], [-0.002, 7.27, 3.86], [3.777, 0.729, 3.855], [2.519, 2.907, 3.86], [1.259, 0.723, 3.853], [0.001, 2.906, 3.859], [3.777, 5.09, 3.854], [1.258, 5.083, 3.854], [0.004, 5.812, 4.366], [2.513, 5.808, 4.364], [3.774, 8.001, 4.365], [0.005, 1.449, 4.366], [2.513, 1.449, 4.365], [3.779, 3.64, 4.364], [1.259, 7.994, 4.374], [1.26, 3.632, 4.373], [0.006, 1.451, 5.913], [2.515, 5.81, 5.91], [0.002, 5.815, 5.913], [2.518, 1.454, 5.912], [3.775, 7.999, 5.913], [3.78, 3.639, 5.913], [1.258, 7.996, 5.93], [1.261, 3.637, 5.93], [3.772, 6.542, 6.37], [3.782, 2.182, 6.37], [1.261, 6.542, 6.427], [1.26, 2.184, 6.427], [0.001, 4.362, 6.436], [2.522, 4.358, 6.439], [-0.002, -0.002, 6.438], [2.518, 0.001, 6.435], [3.784, 2.185, 7.904], [3.771, 6.546, 7.904], [1.257, 6.543, 8.008], [1.261, 2.181, 8.008], [5.033, 4.364, 8.047], [2.521, 0.005, 8.046], [2.534, 4.36, 8.053], [5.02, -0.002, 8.052], [5.016, 2.893, 8.444], [3.783, 5.125, 8.449], [3.771, 0.765, 8.449], [5.004, 7.244, 8.448], [2.55, 2.883, 8.446], [2.538, 7.255, 8.443], [1.25, 0.732, 8.506], [1.268, 5.094, 8.506], [3.724, 2.089, 10.199], [3.829, 6.45, 10.198], [1.339, 1.162, 10.418], [1.177, 5.523, 10.418], [3.681, 4.205, 11.19], [3.869, 8.565, 11.19], [1.009, 3.348, 11.47], [1.507, 7.708, 11.47], [4.9, 5.911, 12.629], [2.651, 1.55, 12.63], [0.128, 1.083, 12.704], [2.386, 5.444, 12.704], [3.378, 7.884, 13.628], [4.173, 3.524, 13.627], [1.542, 3.336, 13.817], [0.973, 7.697, 13.817], [4.073, 1.234, 14.85], [3.477, 5.594, 14.851], [1.648, 1.012, 15.036], [0.866, 5.373, 15.036], [2.598, 3.503, 15.989], [4.952, 7.864, 15.989], [0.08, 2.99, 16.226], [2.434, 7.35, 16.227], [3.384, 1.119, 17.182], [4.166, 5.48, 17.183], [1.556, 5.259, 17.368], [0.958, 0.898, 17.368], [4.062, 3.159, 18.4], [3.488, 7.52, 18.4], [1.657, 2.971, 18.586], [0.858, 7.332, 18.586]]}}], "notes_on_the_results": {"notes": ["at hole barriers under 0.59 eV the Fermi level is inside r²SCAN's own valence band, whose holes may hold the barrier up", "the search could add or remove atoms at the chemical potentials given, as if from a reservoir, and the interface energy includes what that gained; had the two crystals been their only source, with pure elements left over, the same cells would give 4.01 J/m², or less if those elements reacted in turn"]}, "run_times": ["structure search with the learned potential PET-MAD, 2 runs (187 to 204 atoms): 1,094 to 2,322 s each on 16 vCPUs (AMD EPYC).", "r²SCAN relaxation in our DFT code, 2 runs (187 to 204 atoms): 606 to 660 s each on 16 vCPUs (AMD EPYC).", "r²SCAN single point in our DFT code (187 atoms): 836 s on 16 vCPUs (AMD EPYC).", "r²SCAN single point in our DFT code (204 atoms): 305 s on 16 vCPUs (Intel Xeon)."]}